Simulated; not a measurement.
{"formula": "SrCaAgAu", "space_group": "F-43m", "property": "optical response and colour of a metal", "method": {"name": "r²SCAN", "program": "dft", "known_error": "In our tests on 21 metals, its reflectance near 633 nm missed the measured one by 4 percentage points in the median, but by 19 to 28 in copper, TiN and AuAl₂, and in an earlier test by 38 in VN."}, "notes": ["The spectrum is that of independent particles, without local fields or spin–orbit coupling. The free electrons' damping isn't calculated, but taken as 0.1 eV. The transitions between bands are smeared by 0.1 eV, and their lifetimes, which would smooth peaks and dips, are left out.", "A reflectance is a flat surface's at normal incidence, and the colour is that of its mirror reflection in daylight. They and ε are means over polarisations. The film is free-standing and has that mean ε, and the sunlight is AM1.5G. The sphere is far smaller than the wavelength, and a value for a range is a mean over photon energy. The dip is the lowest clear local minimum from 390 to 750 nm, and its place is only rough.", "r²SCAN puts the filled d bands of Ag and Au too high, so any transitions from them begin too low, in a true metal by some tenths of an eV.", "The lowest plasmon is taken as the first energy at which ε₁ rises through zero with an ε₂ under 2, or under 5 if that zero is sharp. The strongest peak of energy loss can lie far higher."], "structure": {"cell": {"a": 7.494}, "sites": [["Sr", "4a", 0, 0, 0], ["Ca", "4b", 0.5, 0.5, 0.5], ["Ag", "4c", 0.25, 0.25, 0.25], ["Au", "4d", 0.75, 0.75, 0.75]], "relaxed_in": "r²SCAN", "starting_structure": "a calculated one from the Alexandria database"}, "values": {"unscreened_plasma_energy_of_free_electrons_eV": 5.71, "lowest_plasmon_eV": 6.92, "interband_onset_eV": null, "reflectance_percent": {"450 nm": 54, "550 nm": 42, "633 nm": 37, "650 nm": 38}, "permittivity_at_633_nm": {"ε1": -0.48, "ε2": 6.7}, "dip_in_reflectance": {"wavelength_nm": 620, "reflectance_percent": 37}, "interband_ε2": {"0.5 eV": 26, "0.75 eV": 6.4, "1 eV": 3.4, "1.25 eV": 3.2, "1.5 eV": 3.6, "2 eV": 6.8, "3 eV": 5.4, "5 eV": 5.2}, "plasmonic_quality_−ε1/ε2_at_633_nm": 0.07, "colour_CIELAB": {"L*": 71, "a*": -2, "b*": -11, "C*": 11}, "sunlight_absorbed_by_an_opaque_piece_percent": 35, "daylight_through_a_10_nm_film_percent": 43, "absorption_of_a_small_sphere_in_water_um2_per_um3": {"400 to 700 nm": 34, "700 to 1350 nm": 12}, "mean_interband_ε2_from_800_to_2500_nm": 6.0}, "ground_state": {"method": "r²SCAN", "program": "dft", "energy_above_hull_meV_per_atom": 74, "magnetic_order": "none"}, "notes_on_the_results": {"notes": ["The mean ε₁ first rises through zero at 2.02 eV, but with an ε₂ of 7.4 that is too damped to count as a plasmon. The lowest zero that is sharp, or has little loss, is the plasmon at 6.92 eV.", "Up to 8 eV, the mean ε₂ of the transitions between bands has local peaks of 11 at 2.4 eV, 5.5 at 5.0 eV and 3.6 at 6.7 eV. It is already over 1 at 0.3 eV, the lowest energy that is looked at, so no onset is given. A clear window, in which it stays under 1 just above the plasmon, is looked for only where the plasmon lies under 5 eV.", "Between 0.5 and 5 eV, a small sphere of it in water absorbs with its most prominent peak at 3.40 eV, where its cross-section for each volume is 93 μm² per μm³ and ε is −2.2 + 3.4i. The sphere's plasmon needs ε₁ near −3.5 and a small ε₂."]}, "run_times": {"this_property": ["r²SCAN single point with independent-particle optics (4 atoms, 8×8×8 k-mesh, 70 bands, k·p interpolation between the k-points): 18 s on 4 vCPUs (AMD EPYC)."]}}